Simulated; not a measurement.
{"series": "S, at the dangling bond that H110 leaves in a stack of SiO₂ on Si(001) (model 3), and in stacks of the same bonding, by the channel's share of Ge", "what_changes": "the channel's share of Ge", "about": "These values are gathered from the members' own records, and the series may have further members that aren't given here. A pair of members is compared in the methods that have both. The methods disagree on it if two put it in opposite orders, each by more than any stated margin, and it's otherwise too close to tell if one is within that margin. Signs are counted likewise. A percentage is null where the mean size is within the margin. Agreement between methods doesn't show that they're right.", "quantities": [{"quantity": "the binding energy against the free atoms or radicals, in eV, with the Fermi level at mid-gap in the material that each member names", "methods_and_checks": [{"for": ["25%: a dangling bond on Si, backed by three Si, with Si₀.₇₅Ge₀.₂₅"], "about": "Plane-wave PAW DFT, with waves that fade out about a cutoff of 510 eV and end at 561, the one k-point (¼, ¼, ¼) and 0.01 eV of Gaussian smearing. The meta-GGA r²SCAN and the screened hybrid HSE06 each relaxed all the atoms, at a fixed lattice. The learned potential PET-MAD proposed the forms. Each defect is in its lowest held charge, and a group such as OH is whole unless a note says otherwise. A layer's band edges are calculated apart, in the same functional on a k-mesh, and lined up by the potential at its inner atoms. They are the bulk material's, and lack a thin layer's confinement, though a monolayer's are those of the lone sheet. A crystal's have r²SCAN's shift from spin–orbit coupling, which nothing else has, and a glass's lie in the tails of its bands. Against 10 measured activation energies of H₂'s reaction with dangling bonds and of the H's loss, with zero-point terms, HSE06 was 0.35 eV off on average (16% of their size). That missed our marks, but beat predicting no change between like cases. The others' mean misses were: HISS 0.36 eV (17%), r²SCAN 0.39 eV (18%). At the Si and Ge of a channel, its barriers counted from H₂ in the gas were on average 0.33 eV too low (21%), and its energies to free an H atom 0.48 eV too high (18%). Some of the measured barriers count from H₂ dissolved in the oxide, which could move that first error by 0.1 eV (6%) either way. Those are all in Si, SiGe, SiC or SiO₂, and no other material's, passivant's or step's energy was checked. r²SCAN's anharmonic X–H stretches were on average 2.6% from 12 measured ones, some of them on free surfaces. That failed our check, as it did no better between like cases than predicting no change. Against 10 measured levels of dangling bonds at Si and SiC under SiO₂, HSE06 was 0.58 eV off on average (28% of the gap). That failed our check, as it did no better between like cases than predicting no change. On Si its +1/0 levels were on average 0.31 eV too low (28%), and its 0/−1 levels 0.13 eV too high (12%). On SiC those of a C adatom over a second-layer C, which may not be the measured centre, were 2.01 eV too high (62%). Against 46 measured levels of main-group defects in bulk crystals, placed in the middle of such stacks' channels, HSE06 gave a value for 43, and was 0.13 eV off on average (7% of the gap). That missed our marks, but beat predicting no change between like cases. Against 24 measured levels of transition metals placed likewise, HSE06 was 0.18 eV off on average (13% of the gap). That passed our check. Against 9 measured levels in insulators, which are less surely assigned, HSE06 gave a value for 7, and was 0.54 eV off on average (8% of the insulator's calculated gap), mostly too low. That missed our marks, but beat predicting no change between like cases. Against 36 measured valence offsets at insulators, HSE06 was 0.73 eV off on average (36% of their size), mostly too low. That missed our marks, but beat predicting no change between like cases. HSE06's isotropic hyperfine couplings were a median of 22% from 9 measured ones. That missed our marks, but beat predicting no change between like cases. On SiO₂ on strained Si₀.₇₅Ge₀.₂₅(001): The disorder of so small a cell leaves a built-in field of about 0.5 V/nm in the film, in HSE06, which shifts its levels with depth. The alloy's order has two planes of pure Si and two of half Ge in turn, which a trend with depth will follow. The three planes beside interface 2 have no Ge."}, {"for": ["50%: a dangling bond on Si, backed by two Si and one Ge, with Si₀.₅Ge₀.₅"], "about": "Plane-wave PAW DFT, with waves that fade out about a cutoff of 510 eV and end at 561, the one k-point (¼, ¼, ¼) and 0.01 eV of Gaussian smearing. The meta-GGA r²SCAN and the screened hybrid HSE06 each relaxed all the atoms, at a fixed lattice. The learned potential PET-MAD proposed the forms. Each defect is in its lowest held charge, and a group such as OH is whole unless a note says otherwise. A layer's band edges are calculated apart, in the same functional on a k-mesh, and lined up by the potential at its inner atoms. They are the bulk material's, and lack a thin layer's confinement, though a monolayer's are those of the lone sheet. A crystal's have r²SCAN's shift from spin–orbit coupling, which nothing else has, and a glass's lie in the tails of its bands. Against 10 measured activation energies of H₂'s reaction with dangling bonds and of the H's loss, with zero-point terms, HSE06 was 0.35 eV off on average (16% of their size). That missed our marks, but beat predicting no change between like cases. The others' mean misses were: HISS 0.36 eV (17%), r²SCAN 0.39 eV (18%). At the Si and Ge of a channel, its barriers counted from H₂ in the gas were on average 0.33 eV too low (21%), and its energies to free an H atom 0.48 eV too high (18%). Some of the measured barriers count from H₂ dissolved in the oxide, which could move that first error by 0.1 eV (6%) either way. Those are all in Si, SiGe, SiC or SiO₂, and no other material's, passivant's or step's energy was checked. r²SCAN's anharmonic X–H stretches were on average 2.6% from 12 measured ones, some of them on free surfaces. That failed our check, as it did no better between like cases than predicting no change. Against 10 measured levels of dangling bonds at Si and SiC under SiO₂, HSE06 was 0.58 eV off on average (28% of the gap). That failed our check, as it did no better between like cases than predicting no change. On Si its +1/0 levels were on average 0.31 eV too low (28%), and its 0/−1 levels 0.13 eV too high (12%). On SiC those of a C adatom over a second-layer C, which may not be the measured centre, were 2.01 eV too high (62%). Against 46 measured levels of main-group defects in bulk crystals, placed in the middle of such stacks' channels, HSE06 gave a value for 43, and was 0.13 eV off on average (7% of the gap). That missed our marks, but beat predicting no change between like cases. Against 24 measured levels of transition metals placed likewise, HSE06 was 0.18 eV off on average (13% of the gap). That passed our check. Against 9 measured levels in insulators, which are less surely assigned, HSE06 gave a value for 7, and was 0.54 eV off on average (8% of the insulator's calculated gap), mostly too low. That missed our marks, but beat predicting no change between like cases. Against 36 measured valence offsets at insulators, HSE06 was 0.73 eV off on average (36% of their size), mostly too low. That missed our marks, but beat predicting no change between like cases. HSE06's isotropic hyperfine couplings were a median of 22% from 9 measured ones. That missed our marks, but beat predicting no change between like cases. For SiO₂ on strained Si₀.₅Ge₀.₅(001), the HSE06 barrier for electrons from Si₀.₅Ge₀.₅ into amorphous SiO₂, as a mean over its interfaces, is 0.70 eV (23%) under one laboratory's measurement. On SiO₂ on strained Si₀.₅Ge₀.₅(001): The disorder of so small a cell leaves a built-in field of about 0.5 V/nm in the film, in HSE06, which shifts its levels with depth."}], "members": [{"member": "25%: a dangling bond on Si, backed by three Si, with Si₀.₇₅Ge₀.₂₅", "note": "The stack was built round an H atom at this site, so a larger passivant may have less room than one that was there as the insulator grew. In HSE06 the passivant isn't only a cap, as it also bonds to other atoms: in charge +1 and 0, Si8; in charge −1, Si128. Such a charge's energies aren't those of one bond. With the passivant: In HSE06's charge +1 and 0 every held start rebonded, so that the defect left the site at which it was made, or spread into the glass. A level to a charge that stayed includes that rearrangement, which needn't be undone when the carrier returns. With the passivant: In r²SCAN charge 0 lies 1.01 eV lower, by its relaxation alone, once the defect has moved to a site nearby, which r²SCAN's values leave out and the other functionals' include. So its levels and U with that charge don't compare with theirs. With the passivant: In charge 0 the atoms ended in different forms in HSE06 and r²SCAN, so part of their difference is one of structure.", "HSE06": 3.78, "HISS": 3.83, "r²SCAN": 3.61}, {"member": "50%: a dangling bond on Si, backed by two Si and one Ge, with Si₀.₅Ge₀.₅", "note": "At mid-gap HSE06 has the charge 0 when bare, and +1 with the passivant. The stack was built round an H atom at this site, so a larger passivant may have less room than one that was there as the insulator grew. In HSE06 the passivant isn't only a cap, as it also bonds to other atoms: in charge +1, Si8; in charge −1, Si128. Such a charge's energies aren't those of one bond. With the passivant: In HSE06's charge +1 every held start rebonded, so that the defect left the site at which it was made, or spread into the glass. A level to a charge that stayed includes that rearrangement, which needn't be undone when the carrier returns. With the passivant: In r²SCAN charge 0 lies 0.84 eV lower, by its relaxation alone, once the defect has moved to a site nearby, which isn't counted here.", "HSE06": 3.41, "HISS": 3.48, "r²SCAN": 3.48}], "agreement": {"margin": 0.05, "all methods": {"on_each_member's_sign": {"agree": 2, "disagree": 0}, "on_each_pair's_order": {"agree": 1, "disagree": 0}}, "HISS against HSE06": {"on_each_member's_sign": {"agree": 2, "disagree": 0}, "on_each_pair's_order": {"agree": 1, "disagree": 0}, "mean_difference": 0.06, "mean_absolute_difference_as_percent_of_the_mean_size": 1.7, "mean_absolute_difference_in_changes_between_members_as_percent_of_their_mean_size": 5.4}, "r²SCAN against HSE06": {"on_each_member's_sign": {"agree": 2, "disagree": 0}, "on_each_pair's_order": {"agree": 1, "disagree": 0}, "mean_difference": -0.05, "mean_absolute_difference_as_percent_of_the_mean_size": 3.3, "mean_absolute_difference_in_changes_between_members_as_percent_of_their_mean_size": 64.9}}}, {"quantity": "the energy that passivation takes up, in eV, with atoms exchanged with their elements and the Fermi level at mid-gap in the material that each member names", "methods_and_checks": [{"for": ["25%: a dangling bond on Si, backed by three Si, with Si₀.₇₅Ge₀.₂₅"], "about": "Plane-wave PAW DFT, with waves that fade out about a cutoff of 510 eV and end at 561, the one k-point (¼, ¼, ¼) and 0.01 eV of Gaussian smearing. The meta-GGA r²SCAN and the screened hybrid HSE06 each relaxed all the atoms, at a fixed lattice. The learned potential PET-MAD proposed the forms. Each defect is in its lowest held charge, and a group such as OH is whole unless a note says otherwise. A layer's band edges are calculated apart, in the same functional on a k-mesh, and lined up by the potential at its inner atoms. They are the bulk material's, and lack a thin layer's confinement, though a monolayer's are those of the lone sheet. A crystal's have r²SCAN's shift from spin–orbit coupling, which nothing else has, and a glass's lie in the tails of its bands. Against 10 measured activation energies of H₂'s reaction with dangling bonds and of the H's loss, with zero-point terms, HSE06 was 0.35 eV off on average (16% of their size). That missed our marks, but beat predicting no change between like cases. The others' mean misses were: HISS 0.36 eV (17%), r²SCAN 0.39 eV (18%). At the Si and Ge of a channel, its barriers counted from H₂ in the gas were on average 0.33 eV too low (21%), and its energies to free an H atom 0.48 eV too high (18%). Some of the measured barriers count from H₂ dissolved in the oxide, which could move that first error by 0.1 eV (6%) either way. Those are all in Si, SiGe, SiC or SiO₂, and no other material's, passivant's or step's energy was checked. r²SCAN's anharmonic X–H stretches were on average 2.6% from 12 measured ones, some of them on free surfaces. That failed our check, as it did no better between like cases than predicting no change. Against 10 measured levels of dangling bonds at Si and SiC under SiO₂, HSE06 was 0.58 eV off on average (28% of the gap). That failed our check, as it did no better between like cases than predicting no change. On Si its +1/0 levels were on average 0.31 eV too low (28%), and its 0/−1 levels 0.13 eV too high (12%). On SiC those of a C adatom over a second-layer C, which may not be the measured centre, were 2.01 eV too high (62%). Against 46 measured levels of main-group defects in bulk crystals, placed in the middle of such stacks' channels, HSE06 gave a value for 43, and was 0.13 eV off on average (7% of the gap). That missed our marks, but beat predicting no change between like cases. Against 24 measured levels of transition metals placed likewise, HSE06 was 0.18 eV off on average (13% of the gap). That passed our check. Against 9 measured levels in insulators, which are less surely assigned, HSE06 gave a value for 7, and was 0.54 eV off on average (8% of the insulator's calculated gap), mostly too low. That missed our marks, but beat predicting no change between like cases. Against 36 measured valence offsets at insulators, HSE06 was 0.73 eV off on average (36% of their size), mostly too low. That missed our marks, but beat predicting no change between like cases. HSE06's isotropic hyperfine couplings were a median of 22% from 9 measured ones. That missed our marks, but beat predicting no change between like cases. On SiO₂ on strained Si₀.₇₅Ge₀.₂₅(001): The disorder of so small a cell leaves a built-in field of about 0.5 V/nm in the film, in HSE06, which shifts its levels with depth. The alloy's order has two planes of pure Si and two of half Ge in turn, which a trend with depth will follow. The three planes beside interface 2 have no Ge."}, {"for": ["50%: a dangling bond on Si, backed by two Si and one Ge, with Si₀.₅Ge₀.₅"], "about": "Plane-wave PAW DFT, with waves that fade out about a cutoff of 510 eV and end at 561, the one k-point (¼, ¼, ¼) and 0.01 eV of Gaussian smearing. The meta-GGA r²SCAN and the screened hybrid HSE06 each relaxed all the atoms, at a fixed lattice. The learned potential PET-MAD proposed the forms. Each defect is in its lowest held charge, and a group such as OH is whole unless a note says otherwise. A layer's band edges are calculated apart, in the same functional on a k-mesh, and lined up by the potential at its inner atoms. They are the bulk material's, and lack a thin layer's confinement, though a monolayer's are those of the lone sheet. A crystal's have r²SCAN's shift from spin–orbit coupling, which nothing else has, and a glass's lie in the tails of its bands. Against 10 measured activation energies of H₂'s reaction with dangling bonds and of the H's loss, with zero-point terms, HSE06 was 0.35 eV off on average (16% of their size). That missed our marks, but beat predicting no change between like cases. The others' mean misses were: HISS 0.36 eV (17%), r²SCAN 0.39 eV (18%). At the Si and Ge of a channel, its barriers counted from H₂ in the gas were on average 0.33 eV too low (21%), and its energies to free an H atom 0.48 eV too high (18%). Some of the measured barriers count from H₂ dissolved in the oxide, which could move that first error by 0.1 eV (6%) either way. Those are all in Si, SiGe, SiC or SiO₂, and no other material's, passivant's or step's energy was checked. r²SCAN's anharmonic X–H stretches were on average 2.6% from 12 measured ones, some of them on free surfaces. That failed our check, as it did no better between like cases than predicting no change. Against 10 measured levels of dangling bonds at Si and SiC under SiO₂, HSE06 was 0.58 eV off on average (28% of the gap). That failed our check, as it did no better between like cases than predicting no change. On Si its +1/0 levels were on average 0.31 eV too low (28%), and its 0/−1 levels 0.13 eV too high (12%). On SiC those of a C adatom over a second-layer C, which may not be the measured centre, were 2.01 eV too high (62%). Against 46 measured levels of main-group defects in bulk crystals, placed in the middle of such stacks' channels, HSE06 gave a value for 43, and was 0.13 eV off on average (7% of the gap). That missed our marks, but beat predicting no change between like cases. Against 24 measured levels of transition metals placed likewise, HSE06 was 0.18 eV off on average (13% of the gap). That passed our check. Against 9 measured levels in insulators, which are less surely assigned, HSE06 gave a value for 7, and was 0.54 eV off on average (8% of the insulator's calculated gap), mostly too low. That missed our marks, but beat predicting no change between like cases. Against 36 measured valence offsets at insulators, HSE06 was 0.73 eV off on average (36% of their size), mostly too low. That missed our marks, but beat predicting no change between like cases. HSE06's isotropic hyperfine couplings were a median of 22% from 9 measured ones. That missed our marks, but beat predicting no change between like cases. For SiO₂ on strained Si₀.₅Ge₀.₅(001), the HSE06 barrier for electrons from Si₀.₅Ge₀.₅ into amorphous SiO₂, as a mean over its interfaces, is 0.70 eV (23%) under one laboratory's measurement. On SiO₂ on strained Si₀.₅Ge₀.₅(001): The disorder of so small a cell leaves a built-in field of about 0.5 V/nm in the film, in HSE06, which shifts its levels with depth."}], "members": [{"member": "25%: a dangling bond on Si, backed by three Si, with Si₀.₇₅Ge₀.₂₅", "note": "The stack was built round an H atom at this site, so a larger passivant may have less room than one that was there as the insulator grew. In HSE06 the passivant isn't only a cap, as it also bonds to other atoms: in charge +1 and 0, Si8; in charge −1, Si128. Such a charge's energies aren't those of one bond. With the passivant: In HSE06's charge +1 and 0 every held start rebonded, so that the defect left the site at which it was made, or spread into the glass. A level to a charge that stayed includes that rearrangement, which needn't be undone when the carrier returns. With the passivant: In r²SCAN charge 0 lies 1.01 eV lower, by its relaxation alone, once the defect has moved to a site nearby, which r²SCAN's values leave out and the other functionals' include. So its levels and U with that charge don't compare with theirs. With the passivant: In charge 0 the atoms ended in different forms in HSE06 and r²SCAN, so part of their difference is one of structure.", "HSE06": -0.94, "HISS": -1.14, "r²SCAN": -0.66}, {"member": "50%: a dangling bond on Si, backed by two Si and one Ge, with Si₀.₅Ge₀.₅", "note": "At mid-gap HSE06 has the charge 0 when bare, and +1 with the passivant. The stack was built round an H atom at this site, so a larger passivant may have less room than one that was there as the insulator grew. In HSE06 the passivant isn't only a cap, as it also bonds to other atoms: in charge +1, Si8; in charge −1, Si128. Such a charge's energies aren't those of one bond. With the passivant: In HSE06's charge +1 every held start rebonded, so that the defect left the site at which it was made, or spread into the glass. A level to a charge that stayed includes that rearrangement, which needn't be undone when the carrier returns. With the passivant: In r²SCAN charge 0 lies 0.84 eV lower, by its relaxation alone, once the defect has moved to a site nearby, which isn't counted here.", "HSE06": -0.56, "HISS": -0.79, "r²SCAN": -0.53}], "agreement": {"margin": 0.05, "all methods": {"on_each_member's_sign": {"agree": 2, "disagree": 0}, "on_each_pair's_order": {"agree": 1, "disagree": 0}}, "HISS against HSE06": {"on_each_member's_sign": {"agree": 2, "disagree": 0}, "on_each_pair's_order": {"agree": 1, "disagree": 0}, "mean_difference": -0.215, "mean_absolute_difference_as_percent_of_the_mean_size": 28.7, "mean_absolute_difference_in_changes_between_members_as_percent_of_their_mean_size": 7.9}, "r²SCAN against HSE06": {"on_each_member's_sign": {"agree": 2, "disagree": 0}, "on_each_pair's_order": {"agree": 1, "disagree": 0}, "mean_difference": 0.155, "mean_absolute_difference_as_percent_of_the_mean_size": 20.7, "mean_absolute_difference_in_changes_between_members_as_percent_of_their_mean_size": 65.8}}}, {"quantity": "the level +1/0 with the passivant, in eV over the valence edge of the material that each member names", "methods_and_checks": [{"for": ["25%: a dangling bond on Si, backed by three Si, with Si₀.₇₅Ge₀.₂₅"], "about": "Plane-wave PAW DFT, with waves that fade out about a cutoff of 510 eV and end at 561, the one k-point (¼, ¼, ¼) and 0.01 eV of Gaussian smearing. The meta-GGA r²SCAN and the screened hybrid HSE06 each relaxed all the atoms, at a fixed lattice. The learned potential PET-MAD proposed the forms. Each defect is in its lowest held charge, and a group such as OH is whole unless a note says otherwise. A layer's band edges are calculated apart, in the same functional on a k-mesh, and lined up by the potential at its inner atoms. They are the bulk material's, and lack a thin layer's confinement, though a monolayer's are those of the lone sheet. A crystal's have r²SCAN's shift from spin–orbit coupling, which nothing else has, and a glass's lie in the tails of its bands. Against 10 measured activation energies of H₂'s reaction with dangling bonds and of the H's loss, with zero-point terms, HSE06 was 0.35 eV off on average (16% of their size). That missed our marks, but beat predicting no change between like cases. The others' mean misses were: HISS 0.36 eV (17%), r²SCAN 0.39 eV (18%). At the Si and Ge of a channel, its barriers counted from H₂ in the gas were on average 0.33 eV too low (21%), and its energies to free an H atom 0.48 eV too high (18%). Some of the measured barriers count from H₂ dissolved in the oxide, which could move that first error by 0.1 eV (6%) either way. Those are all in Si, SiGe, SiC or SiO₂, and no other material's, passivant's or step's energy was checked. r²SCAN's anharmonic X–H stretches were on average 2.6% from 12 measured ones, some of them on free surfaces. That failed our check, as it did no better between like cases than predicting no change. Against 10 measured levels of dangling bonds at Si and SiC under SiO₂, HSE06 was 0.58 eV off on average (28% of the gap). That failed our check, as it did no better between like cases than predicting no change. On Si its +1/0 levels were on average 0.31 eV too low (28%), and its 0/−1 levels 0.13 eV too high (12%). On SiC those of a C adatom over a second-layer C, which may not be the measured centre, were 2.01 eV too high (62%). Against 46 measured levels of main-group defects in bulk crystals, placed in the middle of such stacks' channels, HSE06 gave a value for 43, and was 0.13 eV off on average (7% of the gap). That missed our marks, but beat predicting no change between like cases. Against 24 measured levels of transition metals placed likewise, HSE06 was 0.18 eV off on average (13% of the gap). That passed our check. Against 9 measured levels in insulators, which are less surely assigned, HSE06 gave a value for 7, and was 0.54 eV off on average (8% of the insulator's calculated gap), mostly too low. That missed our marks, but beat predicting no change between like cases. Against 36 measured valence offsets at insulators, HSE06 was 0.73 eV off on average (36% of their size), mostly too low. That missed our marks, but beat predicting no change between like cases. HSE06's isotropic hyperfine couplings were a median of 22% from 9 measured ones. That missed our marks, but beat predicting no change between like cases. On SiO₂ on strained Si₀.₇₅Ge₀.₂₅(001): The disorder of so small a cell leaves a built-in field of about 0.5 V/nm in the film, in HSE06, which shifts its levels with depth. The alloy's order has two planes of pure Si and two of half Ge in turn, which a trend with depth will follow. The three planes beside interface 2 have no Ge."}, {"for": ["50%: a dangling bond on Si, backed by two Si and one Ge, with Si₀.₅Ge₀.₅"], "about": "Plane-wave PAW DFT, with waves that fade out about a cutoff of 510 eV and end at 561, the one k-point (¼, ¼, ¼) and 0.01 eV of Gaussian smearing. The meta-GGA r²SCAN and the screened hybrid HSE06 each relaxed all the atoms, at a fixed lattice. The learned potential PET-MAD proposed the forms. Each defect is in its lowest held charge, and a group such as OH is whole unless a note says otherwise. A layer's band edges are calculated apart, in the same functional on a k-mesh, and lined up by the potential at its inner atoms. They are the bulk material's, and lack a thin layer's confinement, though a monolayer's are those of the lone sheet. A crystal's have r²SCAN's shift from spin–orbit coupling, which nothing else has, and a glass's lie in the tails of its bands. Against 10 measured activation energies of H₂'s reaction with dangling bonds and of the H's loss, with zero-point terms, HSE06 was 0.35 eV off on average (16% of their size). That missed our marks, but beat predicting no change between like cases. The others' mean misses were: HISS 0.36 eV (17%), r²SCAN 0.39 eV (18%). At the Si and Ge of a channel, its barriers counted from H₂ in the gas were on average 0.33 eV too low (21%), and its energies to free an H atom 0.48 eV too high (18%). Some of the measured barriers count from H₂ dissolved in the oxide, which could move that first error by 0.1 eV (6%) either way. Those are all in Si, SiGe, SiC or SiO₂, and no other material's, passivant's or step's energy was checked. r²SCAN's anharmonic X–H stretches were on average 2.6% from 12 measured ones, some of them on free surfaces. That failed our check, as it did no better between like cases than predicting no change. Against 10 measured levels of dangling bonds at Si and SiC under SiO₂, HSE06 was 0.58 eV off on average (28% of the gap). That failed our check, as it did no better between like cases than predicting no change. On Si its +1/0 levels were on average 0.31 eV too low (28%), and its 0/−1 levels 0.13 eV too high (12%). On SiC those of a C adatom over a second-layer C, which may not be the measured centre, were 2.01 eV too high (62%). Against 46 measured levels of main-group defects in bulk crystals, placed in the middle of such stacks' channels, HSE06 gave a value for 43, and was 0.13 eV off on average (7% of the gap). That missed our marks, but beat predicting no change between like cases. Against 24 measured levels of transition metals placed likewise, HSE06 was 0.18 eV off on average (13% of the gap). That passed our check. Against 9 measured levels in insulators, which are less surely assigned, HSE06 gave a value for 7, and was 0.54 eV off on average (8% of the insulator's calculated gap), mostly too low. That missed our marks, but beat predicting no change between like cases. Against 36 measured valence offsets at insulators, HSE06 was 0.73 eV off on average (36% of their size), mostly too low. That missed our marks, but beat predicting no change between like cases. HSE06's isotropic hyperfine couplings were a median of 22% from 9 measured ones. That missed our marks, but beat predicting no change between like cases. For SiO₂ on strained Si₀.₅Ge₀.₅(001), the HSE06 barrier for electrons from Si₀.₅Ge₀.₅ into amorphous SiO₂, as a mean over its interfaces, is 0.70 eV (23%) under one laboratory's measurement. On SiO₂ on strained Si₀.₅Ge₀.₅(001): The disorder of so small a cell leaves a built-in field of about 0.5 V/nm in the film, in HSE06, which shifts its levels with depth."}], "members": [{"member": "25%: a dangling bond on Si, backed by three Si, with Si₀.₇₅Ge₀.₂₅", "note": "The stack was built round an H atom at this site, so a larger passivant may have less room than one that was there as the insulator grew. In HSE06 the passivant isn't only a cap, as it also bonds to other atoms: in charge +1 and 0, Si8; in charge −1, Si128. Such a charge's energies aren't those of one bond. With the passivant: In HSE06's charge +1 and 0 every held start rebonded, so that the defect left the site at which it was made, or spread into the glass. A level to a charge that stayed includes that rearrangement, which needn't be undone when the carrier returns. With the passivant: In r²SCAN charge 0 lies 1.01 eV lower, by its relaxation alone, once the defect has moved to a site nearby, which r²SCAN's values leave out and the other functionals' include. So its levels and U with that charge don't compare with theirs. With the passivant: In charge 0 the atoms ended in different forms in HSE06 and r²SCAN, so part of their difference is one of structure.", "HSE06": 0.22, "HISS": 0.38, "TASK": -0.14, "r²SCAN": 0.92}, {"member": "50%: a dangling bond on Si, backed by two Si and one Ge, with Si₀.₅Ge₀.₅", "note": "In HSE06 these two charges are never the lowest together. The stack was built round an H atom at this site, so a larger passivant may have less room than one that was there as the insulator grew. In HSE06 the passivant isn't only a cap, as it also bonds to other atoms: in charge +1, Si8; in charge −1, Si128. Such a charge's energies aren't those of one bond. With the passivant: In HSE06's charge +1 every held start rebonded, so that the defect left the site at which it was made, or spread into the glass. A level to a charge that stayed includes that rearrangement, which needn't be undone when the carrier returns. With the passivant: In r²SCAN charge 0 lies 0.84 eV lower, by its relaxation alone, once the defect has moved to a site nearby, which isn't counted here.", "HSE06": 1.09, "HISS": 1.4, "TASK": 0.65, "r²SCAN": 0.59}], "agreement": {"margin": 0.05, "HISS against HSE06": {"on_each_member's_sign": {"agree": 2, "disagree": 0}, "on_each_pair's_order": {"agree": 1, "disagree": 0}, "mean_difference": 0.235, "mean_absolute_difference_as_percent_of_the_mean_size": 35.9, "mean_absolute_difference_in_changes_between_members_as_percent_of_their_mean_size": 17.2}, "TASK against HSE06": {"on_each_member's_sign": {"agree": 1, "disagree": 1}, "on_each_pair's_order": {"agree": 1, "disagree": 0}, "mean_difference": -0.4, "mean_absolute_difference_as_percent_of_the_mean_size": 61.1, "mean_absolute_difference_in_changes_between_members_as_percent_of_their_mean_size": 9.2}, "r²SCAN against HSE06": {"on_each_member's_sign": {"agree": 2, "disagree": 0}, "on_each_pair's_order": {"agree": 0, "disagree": 1}, "mean_difference": 0.1, "mean_absolute_difference_as_percent_of_the_mean_size": 91.6, "mean_absolute_difference_in_changes_between_members_as_percent_of_their_mean_size": 137.9}}}, {"quantity": "the level +1/−1 with the passivant, in eV over the valence edge of the material that each member names", "methods_and_checks": [{"for": ["25%: a dangling bond on Si, backed by three Si, with Si₀.₇₅Ge₀.₂₅"], "about": "Plane-wave PAW DFT, with waves that fade out about a cutoff of 510 eV and end at 561, the one k-point (¼, ¼, ¼) and 0.01 eV of Gaussian smearing. The meta-GGA r²SCAN and the screened hybrid HSE06 each relaxed all the atoms, at a fixed lattice. The learned potential PET-MAD proposed the forms. Each defect is in its lowest held charge, and a group such as OH is whole unless a note says otherwise. A layer's band edges are calculated apart, in the same functional on a k-mesh, and lined up by the potential at its inner atoms. They are the bulk material's, and lack a thin layer's confinement, though a monolayer's are those of the lone sheet. A crystal's have r²SCAN's shift from spin–orbit coupling, which nothing else has, and a glass's lie in the tails of its bands. Against 10 measured activation energies of H₂'s reaction with dangling bonds and of the H's loss, with zero-point terms, HSE06 was 0.35 eV off on average (16% of their size). That missed our marks, but beat predicting no change between like cases. The others' mean misses were: HISS 0.36 eV (17%), r²SCAN 0.39 eV (18%). At the Si and Ge of a channel, its barriers counted from H₂ in the gas were on average 0.33 eV too low (21%), and its energies to free an H atom 0.48 eV too high (18%). Some of the measured barriers count from H₂ dissolved in the oxide, which could move that first error by 0.1 eV (6%) either way. Those are all in Si, SiGe, SiC or SiO₂, and no other material's, passivant's or step's energy was checked. r²SCAN's anharmonic X–H stretches were on average 2.6% from 12 measured ones, some of them on free surfaces. That failed our check, as it did no better between like cases than predicting no change. Against 10 measured levels of dangling bonds at Si and SiC under SiO₂, HSE06 was 0.58 eV off on average (28% of the gap). That failed our check, as it did no better between like cases than predicting no change. On Si its +1/0 levels were on average 0.31 eV too low (28%), and its 0/−1 levels 0.13 eV too high (12%). On SiC those of a C adatom over a second-layer C, which may not be the measured centre, were 2.01 eV too high (62%). Against 46 measured levels of main-group defects in bulk crystals, placed in the middle of such stacks' channels, HSE06 gave a value for 43, and was 0.13 eV off on average (7% of the gap). That missed our marks, but beat predicting no change between like cases. Against 24 measured levels of transition metals placed likewise, HSE06 was 0.18 eV off on average (13% of the gap). That passed our check. Against 9 measured levels in insulators, which are less surely assigned, HSE06 gave a value for 7, and was 0.54 eV off on average (8% of the insulator's calculated gap), mostly too low. That missed our marks, but beat predicting no change between like cases. Against 36 measured valence offsets at insulators, HSE06 was 0.73 eV off on average (36% of their size), mostly too low. That missed our marks, but beat predicting no change between like cases. HSE06's isotropic hyperfine couplings were a median of 22% from 9 measured ones. That missed our marks, but beat predicting no change between like cases. On SiO₂ on strained Si₀.₇₅Ge₀.₂₅(001): The disorder of so small a cell leaves a built-in field of about 0.5 V/nm in the film, in HSE06, which shifts its levels with depth. The alloy's order has two planes of pure Si and two of half Ge in turn, which a trend with depth will follow. The three planes beside interface 2 have no Ge."}, {"for": ["50%: a dangling bond on Si, backed by two Si and one Ge, with Si₀.₅Ge₀.₅"], "about": "Plane-wave PAW DFT, with waves that fade out about a cutoff of 510 eV and end at 561, the one k-point (¼, ¼, ¼) and 0.01 eV of Gaussian smearing. The meta-GGA r²SCAN and the screened hybrid HSE06 each relaxed all the atoms, at a fixed lattice. The learned potential PET-MAD proposed the forms. Each defect is in its lowest held charge, and a group such as OH is whole unless a note says otherwise. A layer's band edges are calculated apart, in the same functional on a k-mesh, and lined up by the potential at its inner atoms. They are the bulk material's, and lack a thin layer's confinement, though a monolayer's are those of the lone sheet. A crystal's have r²SCAN's shift from spin–orbit coupling, which nothing else has, and a glass's lie in the tails of its bands. Against 10 measured activation energies of H₂'s reaction with dangling bonds and of the H's loss, with zero-point terms, HSE06 was 0.35 eV off on average (16% of their size). That missed our marks, but beat predicting no change between like cases. The others' mean misses were: HISS 0.36 eV (17%), r²SCAN 0.39 eV (18%). At the Si and Ge of a channel, its barriers counted from H₂ in the gas were on average 0.33 eV too low (21%), and its energies to free an H atom 0.48 eV too high (18%). Some of the measured barriers count from H₂ dissolved in the oxide, which could move that first error by 0.1 eV (6%) either way. Those are all in Si, SiGe, SiC or SiO₂, and no other material's, passivant's or step's energy was checked. r²SCAN's anharmonic X–H stretches were on average 2.6% from 12 measured ones, some of them on free surfaces. That failed our check, as it did no better between like cases than predicting no change. Against 10 measured levels of dangling bonds at Si and SiC under SiO₂, HSE06 was 0.58 eV off on average (28% of the gap). That failed our check, as it did no better between like cases than predicting no change. On Si its +1/0 levels were on average 0.31 eV too low (28%), and its 0/−1 levels 0.13 eV too high (12%). On SiC those of a C adatom over a second-layer C, which may not be the measured centre, were 2.01 eV too high (62%). Against 46 measured levels of main-group defects in bulk crystals, placed in the middle of such stacks' channels, HSE06 gave a value for 43, and was 0.13 eV off on average (7% of the gap). That missed our marks, but beat predicting no change between like cases. Against 24 measured levels of transition metals placed likewise, HSE06 was 0.18 eV off on average (13% of the gap). That passed our check. Against 9 measured levels in insulators, which are less surely assigned, HSE06 gave a value for 7, and was 0.54 eV off on average (8% of the insulator's calculated gap), mostly too low. That missed our marks, but beat predicting no change between like cases. Against 36 measured valence offsets at insulators, HSE06 was 0.73 eV off on average (36% of their size), mostly too low. That missed our marks, but beat predicting no change between like cases. HSE06's isotropic hyperfine couplings were a median of 22% from 9 measured ones. That missed our marks, but beat predicting no change between like cases. For SiO₂ on strained Si₀.₅Ge₀.₅(001), the HSE06 barrier for electrons from Si₀.₅Ge₀.₅ into amorphous SiO₂, as a mean over its interfaces, is 0.70 eV (23%) under one laboratory's measurement. On SiO₂ on strained Si₀.₅Ge₀.₅(001): The disorder of so small a cell leaves a built-in field of about 0.5 V/nm in the film, in HSE06, which shifts its levels with depth."}], "members": [{"member": "25%: a dangling bond on Si, backed by three Si, with Si₀.₇₅Ge₀.₂₅", "note": "The stack was built round an H atom at this site, so a larger passivant may have less room than one that was there as the insulator grew. In HSE06 the passivant isn't only a cap, as it also bonds to other atoms: in charge +1 and 0, Si8; in charge −1, Si128. Such a charge's energies aren't those of one bond. With the passivant: In HSE06's charge +1 and 0 every held start rebonded, so that the defect left the site at which it was made, or spread into the glass. A level to a charge that stayed includes that rearrangement, which needn't be undone when the carrier returns. With the passivant: In r²SCAN charge 0 lies 1.01 eV lower, by its relaxation alone, once the defect has moved to a site nearby, which r²SCAN's values leave out and the other functionals' include. So its levels and U with that charge don't compare with theirs. With the passivant: In charge 0 the atoms ended in different forms in HSE06 and r²SCAN, so part of their difference is one of structure.", "HSE06": 0.74, "HISS": 0.99, "TASK": 0.48, "r²SCAN": 0.46}, {"member": "50%: a dangling bond on Si, backed by two Si and one Ge, with Si₀.₅Ge₀.₅", "note": "The stack was built round an H atom at this site, so a larger passivant may have less room than one that was there as the insulator grew. In HSE06 the passivant isn't only a cap, as it also bonds to other atoms: in charge +1, Si8; in charge −1, Si128. Such a charge's energies aren't those of one bond. With the passivant: In HSE06's charge +1 every held start rebonded, so that the defect left the site at which it was made, or spread into the glass. A level to a charge that stayed includes that rearrangement, which needn't be undone when the carrier returns. With the passivant: In r²SCAN charge 0 lies 0.84 eV lower, by its relaxation alone, once the defect has moved to a site nearby, which isn't counted here.", "HSE06": 0.48, "HISS": 0.7, "TASK": 0.23, "r²SCAN": 0.22}], "agreement": {"margin": 0.05, "HISS against HSE06": {"on_each_member's_sign": {"agree": 2, "disagree": 0}, "on_each_pair's_order": {"agree": 1, "disagree": 0}, "mean_difference": 0.235, "mean_absolute_difference_as_percent_of_the_mean_size": 38.5, "mean_absolute_difference_in_changes_between_members_as_percent_of_their_mean_size": 11.5}, "TASK against HSE06": {"on_each_member's_sign": {"agree": 2, "disagree": 0}, "on_each_pair's_order": {"agree": 1, "disagree": 0}, "mean_difference": -0.255, "mean_absolute_difference_as_percent_of_the_mean_size": 41.8, "mean_absolute_difference_in_changes_between_members_as_percent_of_their_mean_size": 3.8}, "r²SCAN against HSE06": {"on_each_member's_sign": {"agree": 2, "disagree": 0}, "on_each_pair's_order": {"agree": 1, "disagree": 0}, "mean_difference": -0.27, "mean_absolute_difference_as_percent_of_the_mean_size": 44.3, "mean_absolute_difference_in_changes_between_members_as_percent_of_their_mean_size": 7.7}}}, {"quantity": "the level 0/−1 with the passivant, in eV over the valence edge of the material that each member names", "methods_and_checks": [{"for": ["25%: a dangling bond on Si, backed by three Si, with Si₀.₇₅Ge₀.₂₅"], "about": "Plane-wave PAW DFT, with waves that fade out about a cutoff of 510 eV and end at 561, the one k-point (¼, ¼, ¼) and 0.01 eV of Gaussian smearing. The meta-GGA r²SCAN and the screened hybrid HSE06 each relaxed all the atoms, at a fixed lattice. The learned potential PET-MAD proposed the forms. Each defect is in its lowest held charge, and a group such as OH is whole unless a note says otherwise. A layer's band edges are calculated apart, in the same functional on a k-mesh, and lined up by the potential at its inner atoms. They are the bulk material's, and lack a thin layer's confinement, though a monolayer's are those of the lone sheet. A crystal's have r²SCAN's shift from spin–orbit coupling, which nothing else has, and a glass's lie in the tails of its bands. Against 10 measured activation energies of H₂'s reaction with dangling bonds and of the H's loss, with zero-point terms, HSE06 was 0.35 eV off on average (16% of their size). That missed our marks, but beat predicting no change between like cases. The others' mean misses were: HISS 0.36 eV (17%), r²SCAN 0.39 eV (18%). At the Si and Ge of a channel, its barriers counted from H₂ in the gas were on average 0.33 eV too low (21%), and its energies to free an H atom 0.48 eV too high (18%). Some of the measured barriers count from H₂ dissolved in the oxide, which could move that first error by 0.1 eV (6%) either way. Those are all in Si, SiGe, SiC or SiO₂, and no other material's, passivant's or step's energy was checked. r²SCAN's anharmonic X–H stretches were on average 2.6% from 12 measured ones, some of them on free surfaces. That failed our check, as it did no better between like cases than predicting no change. Against 10 measured levels of dangling bonds at Si and SiC under SiO₂, HSE06 was 0.58 eV off on average (28% of the gap). That failed our check, as it did no better between like cases than predicting no change. On Si its +1/0 levels were on average 0.31 eV too low (28%), and its 0/−1 levels 0.13 eV too high (12%). On SiC those of a C adatom over a second-layer C, which may not be the measured centre, were 2.01 eV too high (62%). Against 46 measured levels of main-group defects in bulk crystals, placed in the middle of such stacks' channels, HSE06 gave a value for 43, and was 0.13 eV off on average (7% of the gap). That missed our marks, but beat predicting no change between like cases. Against 24 measured levels of transition metals placed likewise, HSE06 was 0.18 eV off on average (13% of the gap). That passed our check. Against 9 measured levels in insulators, which are less surely assigned, HSE06 gave a value for 7, and was 0.54 eV off on average (8% of the insulator's calculated gap), mostly too low. That missed our marks, but beat predicting no change between like cases. Against 36 measured valence offsets at insulators, HSE06 was 0.73 eV off on average (36% of their size), mostly too low. That missed our marks, but beat predicting no change between like cases. HSE06's isotropic hyperfine couplings were a median of 22% from 9 measured ones. That missed our marks, but beat predicting no change between like cases. On SiO₂ on strained Si₀.₇₅Ge₀.₂₅(001): The disorder of so small a cell leaves a built-in field of about 0.5 V/nm in the film, in HSE06, which shifts its levels with depth. The alloy's order has two planes of pure Si and two of half Ge in turn, which a trend with depth will follow. The three planes beside interface 2 have no Ge."}, {"for": ["50%: a dangling bond on Si, backed by two Si and one Ge, with Si₀.₅Ge₀.₅"], "about": "Plane-wave PAW DFT, with waves that fade out about a cutoff of 510 eV and end at 561, the one k-point (¼, ¼, ¼) and 0.01 eV of Gaussian smearing. The meta-GGA r²SCAN and the screened hybrid HSE06 each relaxed all the atoms, at a fixed lattice. The learned potential PET-MAD proposed the forms. Each defect is in its lowest held charge, and a group such as OH is whole unless a note says otherwise. A layer's band edges are calculated apart, in the same functional on a k-mesh, and lined up by the potential at its inner atoms. They are the bulk material's, and lack a thin layer's confinement, though a monolayer's are those of the lone sheet. A crystal's have r²SCAN's shift from spin–orbit coupling, which nothing else has, and a glass's lie in the tails of its bands. Against 10 measured activation energies of H₂'s reaction with dangling bonds and of the H's loss, with zero-point terms, HSE06 was 0.35 eV off on average (16% of their size). That missed our marks, but beat predicting no change between like cases. The others' mean misses were: HISS 0.36 eV (17%), r²SCAN 0.39 eV (18%). At the Si and Ge of a channel, its barriers counted from H₂ in the gas were on average 0.33 eV too low (21%), and its energies to free an H atom 0.48 eV too high (18%). Some of the measured barriers count from H₂ dissolved in the oxide, which could move that first error by 0.1 eV (6%) either way. Those are all in Si, SiGe, SiC or SiO₂, and no other material's, passivant's or step's energy was checked. r²SCAN's anharmonic X–H stretches were on average 2.6% from 12 measured ones, some of them on free surfaces. That failed our check, as it did no better between like cases than predicting no change. Against 10 measured levels of dangling bonds at Si and SiC under SiO₂, HSE06 was 0.58 eV off on average (28% of the gap). That failed our check, as it did no better between like cases than predicting no change. On Si its +1/0 levels were on average 0.31 eV too low (28%), and its 0/−1 levels 0.13 eV too high (12%). On SiC those of a C adatom over a second-layer C, which may not be the measured centre, were 2.01 eV too high (62%). Against 46 measured levels of main-group defects in bulk crystals, placed in the middle of such stacks' channels, HSE06 gave a value for 43, and was 0.13 eV off on average (7% of the gap). That missed our marks, but beat predicting no change between like cases. Against 24 measured levels of transition metals placed likewise, HSE06 was 0.18 eV off on average (13% of the gap). That passed our check. Against 9 measured levels in insulators, which are less surely assigned, HSE06 gave a value for 7, and was 0.54 eV off on average (8% of the insulator's calculated gap), mostly too low. That missed our marks, but beat predicting no change between like cases. Against 36 measured valence offsets at insulators, HSE06 was 0.73 eV off on average (36% of their size), mostly too low. That missed our marks, but beat predicting no change between like cases. HSE06's isotropic hyperfine couplings were a median of 22% from 9 measured ones. That missed our marks, but beat predicting no change between like cases. For SiO₂ on strained Si₀.₅Ge₀.₅(001), the HSE06 barrier for electrons from Si₀.₅Ge₀.₅ into amorphous SiO₂, as a mean over its interfaces, is 0.70 eV (23%) under one laboratory's measurement. On SiO₂ on strained Si₀.₅Ge₀.₅(001): The disorder of so small a cell leaves a built-in field of about 0.5 V/nm in the film, in HSE06, which shifts its levels with depth."}], "members": [{"member": "25%: a dangling bond on Si, backed by three Si, with Si₀.₇₅Ge₀.₂₅", "note": "The stack was built round an H atom at this site, so a larger passivant may have less room than one that was there as the insulator grew. In HSE06 the passivant isn't only a cap, as it also bonds to other atoms: in charge +1 and 0, Si8; in charge −1, Si128. Such a charge's energies aren't those of one bond. With the passivant: In HSE06's charge +1 and 0 every held start rebonded, so that the defect left the site at which it was made, or spread into the glass. A level to a charge that stayed includes that rearrangement, which needn't be undone when the carrier returns. With the passivant: In r²SCAN charge 0 lies 1.01 eV lower, by its relaxation alone, once the defect has moved to a site nearby, which r²SCAN's values leave out and the other functionals' include. So its levels and U with that charge don't compare with theirs. With the passivant: In charge 0 the atoms ended in different forms in HSE06 and r²SCAN, so part of their difference is one of structure.", "HSE06": 1.26, "HISS": 1.59, "TASK": 1.1, "r²SCAN": 0.0}, {"member": "50%: a dangling bond on Si, backed by two Si and one Ge, with Si₀.₅Ge₀.₅", "note": "In HSE06 these two charges are never the lowest together. The stack was built round an H atom at this site, so a larger passivant may have less room than one that was there as the insulator grew. In HSE06 the passivant isn't only a cap, as it also bonds to other atoms: in charge +1, Si8; in charge −1, Si128. Such a charge's energies aren't those of one bond. With the passivant: In HSE06's charge +1 every held start rebonded, so that the defect left the site at which it was made, or spread into the glass. A level to a charge that stayed includes that rearrangement, which needn't be undone when the carrier returns. With the passivant: In r²SCAN charge 0 lies 0.84 eV lower, by its relaxation alone, once the defect has moved to a site nearby, which isn't counted here.", "HSE06": -0.14, "HISS": 0.01, "TASK": -0.19, "r²SCAN": -0.16}], "agreement": {"margin": 0.05, "HISS against HSE06": {"on_each_member's_sign": {"agree": 1, "disagree": 0, "too_close_to_tell": 1}, "on_each_pair's_order": {"agree": 1, "disagree": 0}, "mean_difference": 0.24, "mean_absolute_difference_as_percent_of_the_mean_size": 34.3, "mean_absolute_difference_in_changes_between_members_as_percent_of_their_mean_size": 12.9}, "TASK against HSE06": {"on_each_member's_sign": {"agree": 2, "disagree": 0}, "on_each_pair's_order": {"agree": 1, "disagree": 0}, "mean_difference": -0.105, "mean_absolute_difference_as_percent_of_the_mean_size": 15.0, "mean_absolute_difference_in_changes_between_members_as_percent_of_their_mean_size": 7.9}, "r²SCAN against HSE06": {"on_each_member's_sign": {"agree": 1, "disagree": 0, "too_close_to_tell": 1}, "on_each_pair's_order": {"agree": 1, "disagree": 0}, "mean_difference": -0.64, "mean_absolute_difference_as_percent_of_the_mean_size": 91.4, "mean_absolute_difference_in_changes_between_members_as_percent_of_their_mean_size": 88.6}}}]}